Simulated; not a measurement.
{"formula": "BaCr(PO4)2", "space_group": "C2/m", "property": "lattice thermal conductivity", "of": {"temperature_K": 300}, "method": {"name": "the phonons' Boltzmann equation with three-phonon, four-phonon and isotope scattering but none by spins, and wave-like tunnelling between branches, on forces from r²SCAN+U", "program": "The DFT code, phono3py 4.13 and FourPhonon 1.3, with our own scripts for the force constants", "known_error": "In our test of r²SCAN near 300 K on 44 crystals that are bonded in three dimensions, it lay typically 13% above single crystals' measured values and 50% above polycrystals', and one in ten was off by a factor of 2. None of those was a metal or a magnet, or held hydrogen."}, "notes": ["The crystal is taken as perfectly ordered, and any mixing of its elements on one kind of site, as in a solid solution, would usually lower the conductivity, and greatly if their masses differ widely.", "The conductivity is a mean over directions, for the perfect lattice as it is at 0 K, whether or not that survives to this temperature.", "The force constants were fitted to the forces in 118 randomly displaced supercells, without the long-range forces of Born charges, for which the crystal's gap in r²SCAN+U is too narrow.", "The forces are those of the ferromagnetic state that was calculated, at 0 K. Heat that the spins carry is left out, and so is their scattering of phonons. That scattering would lower the lattice's part, above all where the spins are disordered. In our test at 300 K, MnF₂, MnO and MnTe, and NiO and Fe₂O₃ with a U, came out at 0.7 to 1.4 times their measured conductivities, but Cr₂O₃ at 3.4 times.", "The strongest bonds set the cubic forces' share, which says little of a loosely held atom.", "The carriers' medians are weighted by the heat that each mode carries, and that of the free path needn't be the product of the other two. These medians follow whichever modes still carry the heat, so more scattering can raise them.", "The carriers' speed along a direction is only its part that way, and the figures that name no direction are of the mean.", "Branches are counted from the lowest at each wavevector.", "The phonons' mesh has 630 wavevectors, and a listed mode's share of the heat is that of all its equivalent wavevectors together. The modes nearest Γ also stand for the longer waves that the mesh misses, so their shares, and those of the lowest frequencies, depend on the mesh.", "Tunnelling between branches is in the conductivity, and is left out of the shares of the heat and of the medians.", "An element's sites are numbered in the order in which the structure lists them.", "The heat capacity and the diffusivity too are the vibrations' alone.", "Wavevectors q are in the reciprocal axes of the conventional cell.", "The remaining notes are on the crystal's structure and ground state.", "r²SCAN+U can choose the wrong magnetic order, or give one to a crystal that really has none."], "caution": "The crystal's structure or ground state is in some doubt; see the notes after the results.", "values": {"conductivity_W_per_m_K": 3.2, "conductivity_by_axis_W_per_m_K": {"a": 2.8, "b": 4.7, "c": 2.3}, "principal_conductivities_W_per_m_K": [2.1, 2.9, 4.7], "isotopically_pure_conductivity_W_per_m_K": 3.2, "conductivity_in_100_nm_grains_W_per_m_K": 2.6, "conductivity_by_axis_within_one_100_nm_grain_W_per_m_K": {"a": 2.4, "b": 4.0, "c": 1.5}, "frequency_below_which_heat_is_carried_in_100_nm_grains_cm-1": {"50%": 114, "90%": 387}, "percent_of_heat_by_the_lowest_three_branches_in_100_nm_grains": 42, "lattice_thermal_diffusivity_mm2_per_s": 1.6, "isochoric_heat_capacity_MJ_per_m3_K": 2.08, "heat_carriers": {"median_free_path_nm": 5.6, "median_speed_km_per_s": 2.8, "median_lifetime_ps": 2.4, "percent_of_heat_capacity_that_carries_half_the_heat": 2.9}, "heat_carriers_along_the_best_direction": {"median_speed_km_per_s": 2.4, "median_lifetime_ps": 1.3, "percent_of_heat_capacity_that_carries_half_the_heat": 3.3}, "heat_carriers_along_the_worst_direction": {"median_speed_km_per_s": 1.9, "median_lifetime_ps": 8.5, "percent_of_heat_capacity_that_carries_half_the_heat": 0.26}, "frequency_below_which_heat_is_carried_cm-1": {"50%": 82, "90%": 355}, "percent_of_heat_by_frequency_cm-1": {"0 to 50": 35, "50 to 100": 21, "100 to 150": 11, "150 to 200": 7, "200 to 250": 8, "250 to 300": 4, "300 to 350": 3, "350 to 400": 3, "400 to 450": 3, "over 450": 4}, "percent_of_heat_by_branch": {"1": 15, "2": 20, "3": 18, "4": 5, "5": 5, "6": 3, "7 to 36": 34}, "modes_that_carry_the_most_heat": [{"branch": 3, "at": "q = (0, 0, 1/7)", "equivalent_wavevectors": 2, "frequency_cm-1": 34, "speed_km_per_s": 5.6, "lifetime_ps": 42, "percent_of_heat": 5.4}, {"branch": 1, "at": "q = (0, 1/9, 0)", "equivalent_wavevectors": 2, "frequency_cm-1": 25, "speed_km_per_s": 3.3, "lifetime_ps": 50, "percent_of_heat": 2.8}, {"branch": 2, "at": "q = (0, 1/9, 1/7)", "equivalent_wavevectors": 4, "frequency_cm-1": 33, "speed_km_per_s": 3.2, "lifetime_ps": 30, "percent_of_heat": 2.7}, {"branch": 3, "at": "q = (0, 1/9, 0)", "equivalent_wavevectors": 2, "frequency_cm-1": 49, "speed_km_per_s": 5.5, "lifetime_ps": 14, "percent_of_heat": 2.2}, {"branch": 3, "at": "q = (1/5, 0, 0)", "equivalent_wavevectors": 2, "frequency_cm-1": 42, "speed_km_per_s": 5.1, "lifetime_ps": 12, "percent_of_heat": 1.9}, {"branch": 2, "at": "q = (1/5, 0, −1/7)", "equivalent_wavevectors": 2, "frequency_cm-1": 29, "speed_km_per_s": 3.0, "lifetime_ps": 40, "percent_of_heat": 1.8}, {"branch": 2, "at": "q = (1/5, 0, 0)", "equivalent_wavevectors": 2, "frequency_cm-1": 26, "speed_km_per_s": 3.1, "lifetime_ps": 28, "percent_of_heat": 1.7}, {"branch": 1, "at": "q = (0, 1/9, 1/7)", "equivalent_wavevectors": 4, "frequency_cm-1": 31, "speed_km_per_s": 3.2, "lifetime_ps": 16, "percent_of_heat": 1.4}], "heat_capacity_weighted_anharmonic_linewidth_percent_of_frequency": 2.3, "cubic_forces_at_classical_thermal_displacements_percent_of_harmonic": 14, "four_phonon_percent_of_heat_carrying_phonons_scattering": 12, "tunnelling_percent_of_conductivity": 8}, "structure": {"cell": {"a": 7.968, "b": 5.172, "c": 7.744, "beta": 95.67}, "sites": [["Ba", "2a", 0, 0, 0], ["Cr", "2c", 0, 0, 0.5], ["P", "4i", 0.373, 0, 0.7012], ["O", "4i", 0.2302, 0, 0.5504], ["O", "4i", 0.3167, 0, 0.8822], ["O", "8j", 0.0194, 0.2556, 0.3201]], "relaxed_in": "r²SCAN+U (U = 1 eV on Cr)", "starting_structure": "a calculated one, made by putting other elements into a structure from the Materials Project or the Crystallography Open Database and relaxing it with the learned potential PET-OMat"}, "ground_state": {"method": "r²SCAN+U", "program": "dft", "energy_above_hull_meV_per_atom": 7, "magnetic_order": "ferromagnetic", "kind_of_order_is_decided_in_this_method": false}, "notes_on_the_results": {"notes": ["The direction of the lowest principal value lies 22° from the normal to a and b.", "The conductivity would be 14% higher without four-phonon scattering, and 1% lower in the relaxation-time approximation.", "Our own correction for the longest sound waves, which phono3py's mesh samples poorly, gives 11% of the conductivity.", "The grains' walls are taken to scatter every phonon. The conductivity in grains includes 0.27 W/(m K) of tunnelling, which was calculated again with the walls' scattering added to the modes' widths. The values by axis within one grain include tunnelling.", "Tunnelling isn't calculated again for the mean values without four-phonon scattering and with one isotope of each element, but is held at 0.27 W/(m K).", "By the fitted force constants, the lowest optical mode at Γ is 80 cm⁻¹, moving the atoms mostly along a, with 62% of its kinetic energy on Ba, 17% on O (10% on O3) and 12% on Cr; and the lowest mode of the waves that double the cell, at q = (1, 0, 1/2), is 29 cm⁻¹, moving the atoms mostly along b, with 65% of its kinetic energy on Ba and 33% on O (27% on O3). Under 40 cm⁻¹ the fit can be off by tens of cm⁻¹, and can hide a weak instability. A mode can be low because its atoms are heavy, so these shares needn't show which atom is held most loosely.", "A separate calculation of its harmonic spectrum, by frozen waves, found no imaginary mode at its own wavevectors.", "The remaining notes are on the crystal's structure and ground state.", "The magnetic order is undecided, since the lowest states are too close to rank with confidence.", "In our tests on oxides of tetravalent or pentavalent Cr, so narrow a gap in r²SCAN with a U was typically a quarter of HSE06's. So it may be several times too narrow, though the only one that we could set against measurement was too wide."]}, "run_times": {"this_property": ["Drawing of randomly displaced supercells: 2 s on 4 vCPUs (Intel Xeon).", "r²SCAN+U single point, 122 runs (spin-polarised): from 17 s (36 atoms, 3×3×3 k-mesh) to 4.5 min (60 atoms, 24 k-points) on 16 vCPUs (AMD EPYC), summing to 2.4 h.", "phono3py and FourPhonon, phonon Boltzmann transport with three-phonon scattering and randomly sampled four-phonon processes, after a fit of force constants to given forces (12 atoms, 630 three-phonon q-points): 6.6 min on 16 vCPUs (AMD EPYC).", "Together these used 40 vCPU-hours."]}}